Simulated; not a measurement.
{"formula": "RbKFe2S4", "space_group": "C2", "property": "relaxed structure and formation energy", "method": {"name": "r²SCAN+rVV10", "program": "dft"}, "notes": ["A learned potential took the relaxation's first steps, and DFT finished it. No distortion of lower symmetry was looked for, except any that an order of spins or orbitals brings, so the crystal may be unstable against one.", "The hull is built from a list of measured and predicted phases of these elements, in the same method. Most of those were relaxed by a learned potential and then loosely by DFT, which in a few left the potential's cell as it was.", "In our tests the cohesive energies of 22 transition metals missed by 0.4 eV per atom on average, and a compound carries its elements' errors in proportion.", "A label such as Fe1 counts that element's sites, in the structure's order.", "Our list of phases has no other structure of this formula, so none was compared.", "Without a U, the gap in r²SCAN+rVV10 of a compound with moments on an open d shell can be several times too narrow.", "r²SCAN+rVV10 can choose the wrong magnetic order, or give one to a crystal that really has none."], "structure": {"cell": {"a": 7.055, "b": 11.414, "c": 5.419, "beta": 112.82}, "sites": [["Rb", "2a", 0, 0, 0], ["K", "2b", 0, 0.2858, 0.5], ["Fe", "2a", 0, 0.6415, 0], ["Fe", "2b", 0, 0.6477, 0.5], ["S", "4c", 0.192, 0.5354, 0.3522], ["S", "4c", 0.1965, 0.752, 0.8543]], "relaxed_in": "r²SCAN+rVV10", "before_relaxation": {"source": "a calculated one from the Open Quantum Materials Database", "space_group": "C2", "cell": {"a": 7.108, "b": 11.442, "c": 5.376, "beta": 111.81}, "sites": [["Rb", "2a", 0, 0, 0], ["K", "2b", 0, 0.2904, 0.5], ["Fe", "2a", 0, 0.644, 0], ["Fe", "2b", 0, 0.648, 0.5], ["S", "4c", 0.1886, 0.5425, 0.3458], ["S", "4c", 0.1916, 0.7483, 0.8467]]}}, "values": {"formation_energy_eV_per_atom": -1.041, "energy_above_hull_meV_per_atom": 3, "cohesive_energy_eV_per_atom": 4.03, "band_gap_eV": 1.23, "gap_is_direct": false, "least_direct_gap_eV": 1.43, "density_g_per_cm3": 3.01, "volume_Å3_per_atom": 25.14, "magnetic_order": "ferrimagnetic", "kind_of_order_is_decided_in_this_method": true, "net_moment_μB_per_formula_unit": 0.0, "dimensions_of_bonding": 3, "is_polar": true, "nearest_neighbours_Å": {"Fe–S": 2.22, "K–S": 3.34, "Rb–S": 3.36}, "neighbours": {"Rb": "8 S at 3.36 to 3.49 Å", "K": "8 S at 3.34 to 3.49 Å", "Fe1": "4 S (2 at 2.22 and 2 at 2.23 Å) and 2 Fe at 2.71 Å [FeS₄ tetrahedron, angles 105 to 114°]", "Fe2": "4 S at 2.23 Å and 2 Fe at 2.71 Å [FeS₄ tetrahedron, angles 105 to 115°]", "S1": "2 Fe at 2.22 and 2.23 Å (75° apart), 2 Rb at 3.36 and 3.43 Å and 2 K at 3.38 and 3.49 Å", "S2": "2 Fe at 2.23 Å (75° apart), 2 K at 3.34 and 3.41 Å and 2 Rb at 3.38 and 3.49 Å"}, "shortest_distances_of_other_pairs_Å": {"K–Fe": 3.86, "Rb–Fe": 3.88}, "lowest_mixture_of_other_formulas": [{"formula": "KFeS2", "space_group": "C2/c", "share_of_atoms": 0.5, "formation_energy_eV_per_atom": -1.032, "structure_is_from": "the Materials Project"}, {"formula": "RbFeS2", "space_group": "C2/c", "share_of_atoms": 0.5, "formation_energy_eV_per_atom": -1.054, "structure_is_from": "the Materials Project"}], "energy_above_that_mixture_meV_per_atom": 3}, "notes_on_the_results": {"notes": ["Through its 4 S, each Fe shares edges with 2 Fe. That count leaves out Rb and K.", "The formation energy is relative to bcc Rb, bcc K, ferromagnetic bcc Fe and orthorhombic S₈.", "Its opposed Fe moments are equal, as in an antiferromagnet, and it counts as ferrimagnetic only because no symmetry relates their sites.", "The band gap runs from the top of the valence bands at the zone-boundary point k = (0, 0, 0.5) in the spin of the positive moments to the bottom of the conduction bands at the zone-boundary point k = (0, 1, 0) in the other. The least direct gap within one spin lies at the zone-boundary point k = (0, 0, 0.5). Here k is in the reciprocal axes of the conventional cell."], "on_the_method": {"known_error": "On compounds with a large volume per atom in our tests, it missed measured formation enthalpies by 0.06 eV per atom and volumes by 1.7% on average. Its competing phases and elements may have used any of our builds. Put on one zero, their energies agreed within 0.13 meV per atom in nine of ten, but about one magnetic run in fifty ended in another state."}}, "run_times": {"relaxation_and_ground_state": ["The learned potential PET-OMat, first guess at the structure, which DFT may not use (8 atoms): 11 s on 4 vCPUs (AMD EPYC).", "r²SCAN+rVV10 single point, 3 runs (8 atoms): from 11 s to 28 s (both of those: 48 k-points, spin-polarised) on 4 vCPUs, summing to 64 s.", "r²SCAN+rVV10 single point, 27 runs (spin-polarised): from 10 s (8 atoms, 216 k-points, light settings) to 2.3 min (32 atoms, 60 k-points, light settings) on 16 vCPUs (Intel Xeon), summing to 16 min.", "r²SCAN+rVV10 relaxation, 4 runs (spin-polarised): from 15 s (8 atoms, 48 k-points, 6 steps) to 2.6 min (16 atoms, 60 k-points, 10 steps) on 16 vCPUs (Intel Xeon), summing to 4.1 min.", "r²SCAN+rVV10 single point (8 atoms, 48 k-points, spin-polarised): 30 s on 4 vCPUs (AMD EPYC).", "r²SCAN+rVV10 relaxation (8 atoms, 192 k-points, spin-polarised, 10 steps): 4.4 min on 16 vCPUs (Intel Xeon).", "r²SCAN+rVV10 single point with band energies, 2 runs (8 atoms, 192 k-points, spin-polarised): 28 s (bands at 89 k-points) and 30 s (bands at 12 k-points) on 16 vCPUs (Intel Xeon).", "Together these used 6.9 vCPU-hours."]}}